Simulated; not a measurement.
{"formula": "AgCd2GaSe4", "space_group": "I-42m", "property": "point defect", "of": {"defect": "N on Se's site"}, "method": {"name": "DD-RSH-CAM supercell at one k-point, with the atoms held where r²SCAN+rVV10 left them after a search in PBEsol, and corrected for its size", "program": "VASP 6.6.1, with our DFT code for the band gap and the permittivities, and pydefect 0.10.1 for the correction", "known_error": "Four deep acceptors' levels were 0.4 to 1.2 eV deeper than measured."}, "notes": ["Charges from +3 to −1 were calculated, in a supercell of 48 atoms whose images lie 11.2 Å apart. There, at one mean-value k-point, away from Γ, VASP relaxed 16 defect structures with PBEsol, and then, with r²SCAN+rVV10, the best at each charge that the defect held. A relaxation stops, often at its first step in the second functional, once it is predicted to gain under 4 meV more in the first or 8 meV in the second, and that gain is counted. One that runs out of steps may have up to 50 meV left. The size correction (after Kumagai and Oba) uses a static permittivity of 10.1 to 10.2 by axis.", "Only the nearest neighbours are listed, so longer bonds may be left out.", "The remaining notes are on the crystal's structure and ground state.", "r²SCAN+rVV10 puts Cu's and Ag's filled d levels too high, so such a compound's gap is typically 0.6 to 1.1 eV too narrow, and can close."], "caution": "Some of these results are doubtful; see the notes after them.", "structure": {"cell": {"a": 6.053, "c": 11.533}, "sites": [["Ag", "2a", 0, 0, 0], ["Cd", "4d", 0, 0.5, 0.25], ["Ga", "2b", 0, 0, 0.5], ["Se", "8i", 0.2334, 0.2334, 0.383]], "relaxed_in": "r²SCAN+rVV10", "starting_structure": "a calculated one from the Alexandria database"}, "values": {"host_band_gap_eV": 1.94, "stable_charges": [0, -1], "further_charges_may_be_stable": true, "transition_levels": [{"charges": "0/-1", "above_valence_band_eV": 0.58, "below_conduction_band_eV": 1.36}]}, "ground_state": {"method": "r²SCAN+rVV10", "program": "our DFT code", "energy_above_hull_meV_per_atom": 2, "magnetic_order": "none"}, "notes_on_the_results": {"notes": ["VASP then ran DD-RSH-CAM on five of the defect's structures and on the perfect cell, with the atoms held. Those are the states that were stable in r²SCAN or might become so, and the hybrid hasn't tested any other charge. The valence-band top is the perfect cell's highest level, moved by r²SCAN's step from its k-point to the true top, and the gap of 1.9 eV is DD-RSH-CAM's by our DFT code. DD-RSH-CAM's share of exact exchange falls from 100% at short range to 14% at long range, which is the inverse of the crystal's electronic permittivity, and is half way between at 0.4 Å.", "As the Fermi level rises through the gap, the defect's charge goes from 0 to −1. (0/−1) lies 0.58 eV above the valence-band top and 1.36 eV below the conduction-band bottom. No positive state was found to be stable in the gap (but no starting structure put a second hole into the first one's distortion).", "Counting from the valence-band top, the study from r²SCAN+rVV10's energies, in HSE06's gap of 1.4 eV, has (0/−1) at 0.34 eV. That puts (0/−1) 1.10 eV below HSE06's conduction-band bottom. That study's energy at a charge of 0 isn't plain r²SCAN's, whose self-interaction tends to spread a carrier. The trapped hole's energy is taken from its orbital, as calculated in the same structure without that carrier.", "At a charge of −1, it has 1 Ga at 1.88 Å, 2 Cd at 2.18 Å and 1 Ag at 2.24 Å, where Se had 1 Ga at 2.41 Å, 2 Cd at 2.64 Å and 1 Ag at 2.65 Å. At a charge of 0, with one unpaired electron and 58% of the atoms' spin on one N, it has 1 Ga at 1.91 Å, 1 Ag at 2.19 Å and 2 Cd at 2.24 Å, where Se had 1 Ga at 2.41 Å, 2 Cd at 2.64 Å and 1 Ag at 2.65 Å.", "At a charge of +2, DD-RSH-CAM leaves a force of 1.2 eV/Å, net of any in the perfect cell, on an atom of a localised state that misses being stable by 0.04 eV, so that state might gain up to some tenths of an eV by relaxing. With self-interaction taken out, the study in r²SCAN traps a hole 0.34 eV from the valence-band top, at a charge of 0. Methods can differ by half an eV or more on such a carrier, even on one structure."]}, "run_times": {"this_property": ["Our DFT code, r²SCAN DFPT permittivity and Born charges with their ground state (8 atoms, 5×5×5 k-mesh, further k-points of its own for the field's response): 40 s on 16 vCPUs (AMD EPYC).", "Our DFT code, RPA@r²SCAN dielectric matrix at one q-point with its ground state (8 atoms, 4 k-points, 881 empty bands, 150 eV screening cutoff): 19 s on 16 vCPUs (AMD EPYC).", "Our DFT code, DD-RSH-CAM single point (8 atoms, 75 k-points): 60 s on 16 vCPUs (AMD EPYC).", "Our DFT code, DD-RSH-CAM's screened stand-in single point with band energies (8 atoms, 75 k-points, bands at 1 k-point): 71 s on 16 vCPUs (AMD EPYC).", "Our DFT code, r²SCAN single point, 2 runs (8 atoms): 9 s (75 k-points) and 14 s (200 k-points) on 4 vCPUs (AMD EPYC).", "Our DFT code, r²SCAN single point with band energies, 3 runs (8 atoms, 5×5×5 k-mesh): from 10 s (bands at 3 k-points) to 25 s (bands at 70 k-points) on 4 vCPUs (AMD EPYC), summing to 47 s.", "Our DFT code, HSE06 single point with band energies (8 atoms, 75 k-points, bands at 1 k-point): 47 s on 16 vCPUs (AMD EPYC).", "Our DFT code, r²SCAN DFPT Γ-point phonons, permittivity and Born charges with their ground state (8 atoms, 5×5×5 k-mesh, further k-points of its own for the field's response): 67 s on 16 vCPUs (AMD EPYC).", "pydefect, finite-size charge corrections, 24 runs: 2 to 3 s each on 4 vCPUs, summing to 59 s.", "Its runs, timed or not, include those on the perfect crystal, and the semilocal search for the defect's structures."]}}